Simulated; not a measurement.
{"formula": "CaTiO3", "space_group": "P4mm", "property": "relaxed structure and formation energy", "method": {"name": "r²SCAN", "program": "dft", "known_error": "On oxides and halides in our tests, it missed measured formation enthalpies by 0.07 eV per atom and volumes by 1% on average. Its competing phases and elements may have used any of our builds. Put on one zero, their energies agreed within 0.13 meV per atom in nine of ten, but about one magnetic run in fifty ended in another state."}, "notes": ["A learned potential took the relaxation's first steps, and DFT finished it. No distortion of lower symmetry was looked for, except any that an order of spins or orbitals brings, so the crystal may be unstable against one.", "The hull is built from a list of measured and predicted phases of these elements, in the same method. Most of those were relaxed by a learned potential and then loosely by DFT, which in a few left the potential's cell as it was.", "In our tests the cohesive energies of 22 transition metals missed by 0.4 eV per atom on average, and a compound carries its elements' errors in proportion.", "A label such as O1 counts that element's sites, in the structure's order.", "The formation energy is relative to fcc Ca, ω-Ti (lower in r²SCAN than its usual form) and O₂ molecules.", "The gap in r²SCAN is typically 20 to 30% too narrow, by our tests."], "structure": {"cell": {"a": 3.818, "c": 4.024}, "sites": [["Ca", "1a", 0, 0, 0], ["Ti", "1b", 0.5, 0.5, 0.4465], ["O", "1b", 0.5, 0.5, 0.8925], ["O", "2c", 0.5, 0, 0.3749]], "relaxed_in": "r²SCAN", "before_relaxation": {"source": "a calculated one from the Open Quantum Materials Database", "space_group": "P4mm", "cell": {"a": 3.831, "c": 3.959}, "sites": [["Ca", "1a", 0, 0, 0], ["Ti", "1b", 0.5, 0.5, 0.4531], ["O", "1b", 0.5, 0.5, 0.9146], ["O", "2c", 0.5, 0, 0.3894]]}}, "values": {"formation_energy_eV_per_atom": -3.392, "energy_above_hull_meV_per_atom": 55, "cohesive_energy_eV_per_atom": 6.45, "band_gap_eV": 2.62, "gap_is_direct": false, "least_direct_gap_eV": 3.31, "density_g_per_cm3": 3.85, "volume_Å3_per_atom": 11.73, "magnetic_order": "none", "dimensions_of_bonding": 3, "is_polar": true, "nearest_neighbours_Å": {"Ti–O": 1.79, "Ca–O": 2.43}, "neighbours": {"Ca": "12 O (4 at 2.43, 4 at 2.73 and 4 at 3.16 Å) [CaO₁₂ cuboctahedron]", "Ti": "6 O (1 at 1.79, 4 at 1.93 and 1 at 2.23 Å) [TiO₆ octahedron, uneven bonds, angles 81 to 99°]", "O1": "2 Ti at 1.79 and 2.23 Å (180° apart) and 4 Ca at 2.73 Å", "O2": "2 Ti at 1.93 Å (163° apart) and 4 Ca (2 at 2.43 and 2 at 3.16 Å)"}, "shortest_distances_of_other_pairs_Å": {"Ca–Ti": 3.24, "Ca–Ca": 3.82, "Ti–Ti": 3.82}, "lowest_mixture_of_other_formulas": [{"formula": "Ca4Ti3O10", "space_group": "Pbca", "share_of_atoms": 0.567, "formation_energy_eV_per_atom": -3.415, "structure_is_from": "the Materials Project"}, {"formula": "Ca2Ti3O8", "space_group": "C2/m", "share_of_atoms": 0.433, "formation_energy_eV_per_atom": -3.415, "structure_is_from": "the Materials Project"}], "energy_above_that_mixture_meV_per_atom": 23}, "measured": ["Measured on CaTiO3 (perovskite, Pnma): band gap 3.56 eV.", "Measured on CaTiO3 (orthorhombic, Pnma): band gap 3.6 eV.", "Measured on CaTiO3 (Pnma): band gap 3.5 eV (approximate value).", "Measured on CaTiO3 (Pnma): density 3.98 g/cm³ (298 K).", "Measured on CaTiO3 (perovskite, Pnma): density 4 g/cm³ (specific gravity).", "Measured on CaTiO3 (orthorhombic perovskite, Pnma): density 4.03 g/cm³.", "Measured on CaTiO3 (perovskite, Pnma): formation enthalpy -1660.8 kJ/mol (298 K).", "Measured on CaTiO3 (Pnma): formation enthalpy -1660.6 kJ/mol (298 K).", "Measured on CaTiO3 (Pnma): formation enthalpy -1658.5 kJ/mol (298 K).", "Measured on CaTiO3 (orthorhombic perovskite, Pnma): smallest direct gap 3.5 eV (Gamma-Gamma, approximate).", "Measured on CaTiO3 (Pnma): volume 11.18 Å³/atom (298 K, diffraction).", "Measured on CaTiO3 (Pnma): volume 11.18 Å³/atom (diffraction)."], "notes_on_the_results": {"notes": ["Through its 12 O, Ca shares faces with 6 Ca and 8 Ti, and corners with 12 Ca. Through its 6 O, Ti shares faces with 8 Ca, and corners with 6 Ti (Ti–O–Ti 163 to 180°).", "The crystal lies 55 meV per atom above another structure of this formula, a measured one (COD 1567488) in space group Pnma. That structure has a formation energy of −3.447 eV per atom and 11.1 Å³ per atom, and is listed with 20 atoms in its primitive cell. On its own mesh of k-points, that structure's gap is 2.8 eV in r²SCAN.", "No moments survive from a start with parallel spins.", "The band gap is indirect, from A to Γ. The least direct gap lies at a point near k = (0, 0, 0.28). Here k is in the reciprocal axes of the conventional cell."]}, "run_times": {"relaxation_and_ground_state": ["The learned potential PET-MAD, first guess at the structure, which DFT may not use (5 atoms): 12 s on 4 vCPUs (AMD EPYC).", "r²SCAN single point, 2 runs (5 atoms): 5 s (150 k-points, spin-polarised) and 6 s (588 k-points) on 4 vCPUs.", "r²SCAN relaxation (5 atoms, 150 k-points, 5 steps): 7 s on 4 vCPUs (AMD EPYC).", "r²SCAN single point with band energies, 2 runs (5 atoms, 150 k-points): 5 s (bands at 12 k-points) and 7 s (bands at 101 k-points) on 4 vCPUs.", "Together these used 2.8 vCPU-minutes."]}}